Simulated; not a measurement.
{"formula": "Ti2CoPd", "space_group": "P4/mmm", "property": "magnetic ground state among collinear orders", "method": {"name": "r²SCAN", "program": "dft", "known_error": "On metals of V to Ni other than oxides and halides in our tests, it told rightly whether a magnet has a net moment or is an antiferromagnet in 82 of 96, made strong magnets' net moments 14% too large on average, and gave moments to 13 of 22 that have no magnetic order. Its competing phases and elements may have used any of our builds. Put on one zero, their energies agreed within 0.13 meV per atom in nine of ten, but about one magnetic run in fifty ended in another state."}, "notes": ["The moments are spins alone, and a site's is that within a sphere whose radius is about 0.4 of its atom's shortest bond.", "r²SCAN puts the magnetic metals Cr, Fe and Co too low in energy beside many of their compounds, so one that has been made can seem unstable, most of all where that element is among its competing phases.", "Plain r²SCAN's moments in the antiferromagnetic metals that we tested were about right where the measured ones are large, but 1 to 2 μB too high where those are about 2 μB or less. Plain r²SCAN also gives moments, small or large, to many metals that have no magnetic order."], "caution": "Some of these results are doubtful; see the notes after them.", "values": {"magnetic_order": "antiferromagnetic", "kind_of_order_is_decided_in_this_method": true, "net_moment_μB_per_formula_unit": 0.0, "site_moments_μB": {"Ti": [0.2, -0.2], "Co": [1.61, -1.61]}, "list_of_orders": [{"order": "the ground state's order (spins opposed in none of the Co–Co pairs at 3.06 Å and all at 6.24 Å)", "energy_meV_per_magnetic_atom": -22}, {"order": "parallel spins", "energy_meV_per_magnetic_atom": 0}, {"order": "spins opposed in all of the Co–Co pairs at 3.06 Å and all at 6.24 Å", "energy_meV_per_magnetic_atom": 20}, {"order": "spins opposed in half of the Co–Co pairs at 3.06 Å and none at 6.24 Å", "energy_meV_per_magnetic_atom": 23}]}, "structure": {"cell": {"a": 3.056, "c": 6.241}, "sites": [["Ti", "2g", 0, 0, 0.2328], ["Co", "1c", 0.5, 0.5, 0], ["Pd", "1d", 0.5, 0.5, 0.5]], "relaxed_in": "r²SCAN", "starting_structure": "a calculated one from the Alexandria database"}, "ground_state": {"method": "r²SCAN", "program": "dft", "energy_above_hull_meV_per_atom": 45}, "notes_on_the_results": {"notes": ["By their coarse meshes of k-points, the list's energies can be several meV off.", "The crystal's relaxation moved far from the starting structure.", "Spins are parallel out to 6.11 Å, and opposed in all of the Co–Co pairs at 6.24 Å and in none at 6.83 Å. The spins form alternating (001) layers, 6.2 Å apart.", "This is the lowest state found from 19 collinear starts. The list's distances and energies, per Co, are from rougher runs with fewer k-points, on one structure close to the final one. With the two compared states relaxed and with the full k-points, this state lies 36 meV per Co below the state whose large Co spins are parallel. The list leaves out further states, from +33 up.", "A start with parallel spins that is relaxed from this order's structure ends 17.1 meV per Co above it. So the larger difference holds a change of structure, and isn't only a coupling of the spins."]}}